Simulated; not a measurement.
{"formula": "Mn(BF4)2", "space_group": "C2/m", "property": "magnetocrystalline anisotropy and orbital moments", "method": {"name": "r²SCAN with spin–orbit coupling, in the projected form, by second variation", "program": "dft", "known_error": "On insulators with first-row d³ or high-spin d⁵ ions in our tests, it missed the measured anisotropy by up to 0.35 meV per magnetic atom. On eight of those in the DFT code, second variation missed by up to 0.13 meV, which was half of that crystal's measured value, and gave the wrong sign for one with a tiny anisotropy. r²SCAN has no unique form for spins that can tilt. On 60 random magnets with small cells, in the DFT code but with older PAW data and coarser k-meshes, the spin–orbit part in its multicollinear form, which we trust less, differed from the projected form's by a median of 21%, and had the other sign for 6. In the projected form, second variation came within 10% of self-consistent runs for 56 of the 58 of those that had both."}, "notes": ["These values belong to the calculated collinear order, which may well not be the real one, and another order would have others.", "The anisotropy is for 0 K, and includes the dipolar energy.", "The remaining notes are on the crystal's structure and ground state.", "In our tests on five chlorides and bromides, the gap in r²SCAN with a U was up to 1.5 eV too narrow. We have tested no fluoride, whose gap may be several eV too narrow.", "r²SCAN+U+rVV10 can choose the wrong magnetic order, or give one to a crystal that really has none."], "caution": "Some of these results are doubtful; see the notes after them.", "structure": {"cell": {"a": 9.282, "b": 5.396, "c": 5.049, "beta": 105.56}, "sites": [["Mn", "2a", 0, 0, 0], ["B", "4i", 0.2008, 0, 0.6792], ["F", "4i", 0.1595, 0, 0.3875], ["F", "4i", 0.3523, 0, 0.7765], ["F", "8j", 0.1328, 0.206, 0.7723]], "relaxed_in": "r²SCAN+U+rVV10 (U = 1.7 eV on Mn)", "starting_structure": "a calculated one from the Alexandria database"}, "values": {"anisotropy_constant_MJ_per_m3": 0.016, "anisotropy_energy_meV_per_magnetic_atom": 0.012, "easy_axis": "[−0.38 0 1]", "hard_axis": "b", "direction_is_clear_of_the_known_error": false, "spin_magnetisation_T": 0.48}, "ground_state": {"method": "r²SCAN+U+rVV10", "program": "dft", "energy_above_hull_meV_per_atom": 52, "magnetic_order": "ferromagnetic", "kind_of_order_is_decided_in_this_method": false}, "notes_on_the_results": {"notes": ["Spin–orbit coupling is added to the collinear state by second variation. In r²SCAN the spin moments within atomic spheres are Mn 4.29 μB. This calculation leaves out the U, so its moments and gap differ from the ground state's. Without spin–orbit coupling, and on a rough k-mesh, the gap is about 4.7 eV.", "The easiest direction comes out as [−0.38 0 1]. Spins along [203] cost 0.0121 meV per magnetic atom more, and along b, the hardest, 0.0142. The barrier between the first two is K = 0.0159 MJ/m³. K is less than semilocal functionals usually miss by in an insulator, so which direction is easier isn't settled.", "In meV per magnetic atom, the energy along [203] less that along [−0.38 0 1] is made of +0.0063 from spin–orbit coupling in second variation and +0.0058 from the dipolar fields between the atoms (without a sample's shape). Half the change in each element's spin–orbit energy is Mn +0.0028, B +0.0001, F +0.0037. That splits what two elements cause together equally between them, and would add up to the first part if second order were exact.", "Orbital moments projected on orthogonalised (Löwdin) atomic orbitals are all under 0.002 μB.", "The anisotropy field 2|K|/M would be 0.083 T and the hardness 0.30, but no field, magnetic hardness or energy product is given as a value, since K's sign isn't settled.", "The dipolar part is summed over the spin density of the run without spin–orbit coupling. It leaves out each atom's field on itself, taking an atom to be all the points that lie nearest to it. With touching spheres as the atoms, it would be −0.0005 meV per magnetic atom, in place of +0.0058.", "In its projected form, r²SCAN sees the spin density only along the direction that is being tested, so a tilt of the spins away from that direction has no exchange field.", "The finest k-mesh has 576 points, with a smearing of 0.05 eV. The directions are compared by their free energies at that smearing. The PAW data and the cutoff, of 627 eV, are the defaults of the DFT code.", "The remaining notes are on the crystal's structure and ground state.", "The crystal lies 52 meV per atom above another structure of this formula, a measured one (COD 4331423) in space group Pnma.", "The magnetic order is undecided, since the lowest states are too close to rank with confidence.", "The gap depends on the order: in r²SCAN+U+rVV10 and on the same k-points, another state, with opposed spins and no net moment, has a gap that is 0.10 eV wider."]}, "run_times": {"this_property": ["r²SCAN single point (11 atoms, 72 k-points, spin-polarised): 23 s on 4 vCPUs (Intel Xeon).", "NumPy and SciPy, dipolar sum over the spin density: 10 s on 4 vCPUs (Intel Xeon).", "r²SCAN single point with force-theorem magnetic anisotropy, continued from the converged state (11 atoms, 72 k-points, 576-point k-mesh for the non-self-consistent bands, spin-polarised): 2.6 min on 4 vCPUs (Intel Xeon).", "Together these used 13 vCPU-minutes."]}}